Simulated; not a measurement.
{"formula": "C18H14MnN8O4", "space_group": "P-1", "property": "band gap and magnetic moments under pressure", "method": {"name": "r²SCAN+rVV10, from cells of slightly less and more volume with the shape and atoms relaxed, at 0 K", "program": "dft", "known_error": "In our tests of r²SCAN on nine mostly stiff crystals without moments, the gap's dE/d ln V was on average 1.0 eV from the measured one and its dE/dP 7 meV per GPa, though a soft crystal's error per GPa can be many times that, and those tests say nothing of a magnet's slopes."}, "notes": ["Its molecules, chains or layers are only weakly bound to one another, so the modulus, and any slope per GPa, is rough.", "The remaining notes are on the crystal's structure and ground state.", "Without a U, the gap in r²SCAN+rVV10 of a compound with moments on an open d shell can be several times too narrow.", "r²SCAN+rVV10 can choose the wrong magnetic order, or give one to a crystal that really has none."], "caution": "The crystal's structure or ground state is in some doubt; see the notes after the results.", "structure": {"cell": {"a": 8.066, "b": 8.013, "c": 9.123, "alpha": 85.81, "beta": 70.74, "gamma": 68.36}, "sites": [["Mn", "1a", 0, 0, 0], ["C", "2i", 0.0981, 0.4925, 0.6945], ["C", "2i", 0.1852, 0.5665, 0.0523], ["C", "2i", 0.2358, 0.3187, 0.2315], ["C", "2i", 0.2649, 0.5279, 0.5831], ["C", "2i", 0.2849, 0.3921, 0.0843], ["C", "2i", 0.2858, 0.0853, 0.4144], ["C", "2i", 0.36, 0.1656, 0.2791], ["C", "2i", 0.4433, 0.298, 0.9575], ["C", "2i", 0.4471, 0.9106, 0.8007], ["O", "2i", 0.055, 0.0254, 0.2135], ["O", "2i", 0.0699, 0.3894, 0.3402], ["N", "2i", 0.1076, 0.7086, 0.0169], ["N", "2i", 0.2215, 0.0205, 0.5255], ["N", "2i", 0.2863, 0.9756, 0.8656], ["N", "2i", 0.4297, 0.7717, 0.1521], ["H", "2i", 0.0408, 0.9879, 0.6914], ["H", "2i", 0.0805, 0.5235, 0.8141], ["H", "2i", 0.1091, 0.3542, 0.6809], ["H", "2i", 0.1766, 0.9369, 0.214], ["H", "2i", 0.2552, 0.6646, 0.6015], ["H", "2i", 0.2763, 0.5078, 0.4627], ["H", "2i", 0.3925, 0.4332, 0.6026]], "relaxed_in": "r²SCAN+rVV10", "starting_structure": "a measured one from the Crystallography Open Database"}, "values": {"gap_slope_with_pressure_meV_per_GPa": -222, "gap_slope_with_log_volume_eV": 2.36, "least_direct_gap_slope_with_log_volume_eV": 2.44, "log_moment_slope_with_log_volume": -0.05, "hydrostatic_bulk_modulus_GPa": 10.6}, "ground_state": {"method": "r²SCAN+rVV10", "program": "dft", "energy_above_hull_meV_per_atom": 344, "band_gap_eV": 2.2, "magnetic_order": "ferromagnetic", "kind_of_order_is_decided_in_this_method": false}, "notes_on_the_results": {"notes": ["With 2% less and more volume (steps of 0.02 in ln V), and the shape and atoms relaxed, in the same magnetic order, the pressure changes by +0.22 and −0.20 GPa, which is a bulk modulus of 10.6 GPa. Each 1% of volume changes a by 0.51%, b by 0.34% and c by 0.60%, and the angles too.", "The r²SCAN+rVV10 gap changes by −46 meV when squeezed and by +49 meV when stretched, so dE/d ln V is 2.36 eV and dE/dP is −222.0 meV per GPa.", "The least direct gap changes by −47 meV when squeezed and by +50 meV when stretched, so its dE/d ln V is 2.44 eV and its dE/dP is −229.4 meV per GPa.", "The integral of the spin density's size, which is 0.11 μB per atom, changes by +0.12% when squeezed and by −0.10% when stretched, so d ln m/d ln V is −0.05. The net moment doesn't change.", "The remaining notes are on the crystal's structure and ground state.", "Its volume ends 8% smaller than in the measured structure from which it began. The calculation leaves out thermal and zero-point expansion.", "The magnetic order is undecided, since the lowest states are too close to rank with confidence. The spins lie 8.0 Å or more apart and hardly couple, so they would be paramagnetic at all but the lowest temperatures.", "The gap depends on the order: in r²SCAN+rVV10 and on the same k-points, another state, with opposed spins and no net moment, has a gap that is 0.07 eV wider."]}, "run_times": {"this_property": ["r²SCAN+rVV10 relaxation in a fixed cell, 11 runs (45 atoms, 80 k-points, spin-polarised): from 41 s (1 step) to 3.6 min (10 steps) on 16 vCPUs (AMD EPYC), summing to 22 min.", "r²SCAN+rVV10 single point with band energies, 3 runs (45 atoms, 80 k-points, bands at 54 k-points, spin-polarised): 45 to 65 s each on 16 vCPUs (AMD EPYC), summing to 2.6 min.", "Together these used 6.7 vCPU-hours."]}}